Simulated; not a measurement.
{"film": "amorphous In₂O₃ (in cells of 150 atoms)", "defect": "a proton", "series": "Protons in whole cells of amorphous oxides, from film to film", "method": "Plane-wave PAW DFT in our DFT code, at the one k-point (¼, ¼, ¼) and at the film's own fixed lattice. r²SCAN found the structures, with the middle of a smooth cutoff at 330 eV in the searches and then at 540 eV. HSE06, DD-PBE0 and HISS are single points at those structures, at 510 eV. DD-PBE0 has 1/ε∞ = 0.238 of exact exchange, by the film's calculated ε∞, and HISS is a double range-separated hybrid. An even number of electrons was relaxed without spin, and then tested for a lower magnetic state in r²SCAN, but not in the hybrids. \"HSE06, relaxed\" has each structure converged again in HSE06. The search alone was at the k-point (½, ½, ½). A site is named by the metals about its O in the perfect film. The proton was relaxed from three starts on every O, and from more on the lower ones, with no anneal of the film. The hydride was relaxed in holes throughout the cell, and again about the lowest. A minimum or a hop wasn't kept if its atoms that move over 0.5 Å are 20 or more, and form a chain across the cell, and so join their own images. A glass can relax for good when it's disturbed. So at low or limiting minima the defect was undone and the film relaxed, and any gain of over 0.05 eV was added back there, and at each minimum that is nearer to that film than to the first. That test can miss a gain, so a low site may still owe some of its depth to one. It can also find a gain that a form hadn't taken, which puts that form too high. At −1, H was also searched throughout the cell as a hydroxyl beside two electrons that metals trap, mostly by drawing two metals together as the O between them made way, or by making room for a lone pair on any Sn, Sb or Ge. That search was at (¼, ¼, ¼), and passed over any form whose undoing left the glass itself lower. Each such form has its own correction for images. It had no hops, so how fast it arises is unknown. Hops between those minima were then tried in rounds, the likeliest to carry the flow first, by nudged elastic bands or from guessed saddles, and each saddle was converged and relaxed down both sides. It gets the lesser of their gains, and lies no lower than either. A converged elastic band also joins its own ends, at its top, and a low one that failed to was run longer, with twice the images. A band can step over a narrow saddle or a gain, or pass through a minimum or a hop that spans the cell, and so may join its ends too low. The search paired only minima whose O lie within 3.5 Å in the perfect film, and tried at most two hops between two O. But the film can shift two O together, so a last stage also allowed pairs whose O lie further apart, and any hop that was guessed to be low. It tried those that were likely to lower the way across, in up to six rounds. The long-range barrier is the top of the lowest way that was found from a site to its own periodic image, over the cell's lowest site, without the zero-point energy. The diffusivity D is that of one defect in equilibrium on the whole periodic network, as the mean of three axes. The search aims at the lowest way in any direction, so D is often that of one channel, which repeats from cell to cell. Rates are from harmonic transition-state theory with quantum modes and no thermal expansion, times Skodje and Truhlar's tunnelling factor for a parabolic barrier. A prefactor is one saddle's rate divided by exp(−barrier/kT), so it includes the zero-point energy, which the barrier leaves out. Every method's rate has r²SCAN's prefactor, in which any other mode within 15 cm⁻¹ of zero counts as 15. The modes are the whole cell's, at the search's settings. A site's share of the time includes its vibrations' free energy, and a rate from the lowest site counts only for that site's share. Only the sites and saddles that matter most were converged at 540 eV, and have their own hybrids and modes. The rest keep the search's energies, moved as those moved on average, though a hybrid can reorder them by a few tenths of an eV. A linear fit of ours, of the hybrids' energies to interatomic distances, then picked any further minima of charge +1 that a hybrid might put under the lowest, and up to three of those were converged too. One was passed over if it lay in another relaxed film, or if its own or a neighbour's undoing showed a gain in r²SCAN, or by that fit one of over half its depth in a hybrid. No value is the fit's. It also picked saddles to converge, where their assumed heights made a hybrid's way across seem too low or too high. A step's free energy is never taken as lower than that of either end. Where unconverged minima more than halved D in that way, the weightiest were converged too. A missed hop would make D too low, and a missed deeper site too high. A real film also has rarer and deeper sites than one cell, and other defects that trap, so fewer defects should move more slowly there. A formation energy has the Fermi level at the same method's conduction edge, with the atoms at rest, counts O from ½O₂ and H from ½H₂, and has Kumagai and Oba's correction for a charge's images, as the mean over the cell's converged structures at that charge. The level is the Fermi level at which the lowest forms that were found at the two charges tie, wherever they lie in the cell. It's counted from that edge, so one in the gap is negative. D at the edge is for the Fermi level at the conduction edge, if the proton freely becomes the cell's lowest hydride or, where that was searched, its lowest hydroxyl beside two trapped electrons, which are assumed not to move. It counts H's own three modes in each. A hydride can in fact hop, which may raise it by several decades where the (+1/−1) level is in the gap, while a lower form at −1 would lower it. A metal counts as bonded to O and to H within 2.65 and 2.45 Å for In. A bond to O is broken or made if it passes that by 0.15 Å on both sides.", "film's_making": "The film is modelled by 6 cubic and periodic cells of 150 atoms, with no surface and no hydrogen of their own. They're fully oxidised (In at +3), so no cation dopes them, and they have no carriers. A learned potential cooled each from a melt, at 30 K/ps from 1,900 to 700 K, at no pressure. 6 more of this film's cells were dropped for beginning to crystallise. r²SCAN relaxed the cells to zero pressure, though a cube keeps a shear stress, mostly of 1 to 2 GPa, and aged them: it put a vacancy (neutral, and +2) or a proton at each O, or a hydride beside each metal atom, relaxed, undid that and relaxed again, and kept forms that were over 0.04 eV lower with no O–O or metal–metal bond. A wider search can still find lower ones. A sputtered or ALD film isn't made so, and its structure may differ.", "known_errors": "The following tests are of the same methods in amorphous In–Ga–Zn oxides, and not in this film. In six cells of different compositions, r²SCAN's search went on with more starts at every O and about 70% more hops, but within its limits on which minima it pairs. That moved the barrier by at most 0.04 eV (3%), and D at 300 °C by at most 0.4 of a decade. An anneal by a learned potential, of 32 ps at up to 900 K, then led to a deeper site in two, by 0.12 and 0.18 eV (9 and 15% of the barrier, and about a decade in D), or in all six, by up to 0.5, if changes that span the cell count. In 14 cells the lowest site and the two weightiest saddles were converged again in a cell eight times as large, in r²SCAN at the lower cutoff and with no new search. The heights of 27 saddles moved by 0.12 eV (root mean square; 9% of the mean barrier), and by up to 0.3, while 1 didn't converge. None of those cells was of lowered density. Some of a site's depth in a hybrid may be a gain of the film's that r²SCAN lacks. The remaining tests were of single hops in such films. At the full cutoff and with opposite finite differences, 12 hops' r²SCAN prefactors moved by 0.08 of a decade (root mean square; 20%), but the harmonic approximation itself wasn't tested. At the same structures, 31 r²SCAN barriers differed in VASP by 0.05 eV (root mean square; 6%). Against the RPA at the same structures, 36 barriers of defects with H were on average 12% lower in r²SCAN, and 7 to 8% in HSE06 and DD-PBE0, while HISS's scattered by 12%. For 24 of bare vacancies, the root mean square difference was 5% in HSE06 and DD-PBE0, 10% in r²SCAN and 14% in HISS.", "lab_check": "Nothing that this method gives for defects in this film has been checked against measurements. Against six measured amorphous oxides with Sn or Mg, HSE06's gaps were on average 31% too narrow, and HISS's and DD-PBE0's 12 and 15% off (root mean squares). What follows is of the same method in oxides of In, Ga and Zn alone. For H⁺ in crystalline In₂O₃, HSE06's diffusivity at 450 °C was 6 times the measured one, within our bar of 30 times, but its activation energy was 44% (0.21 eV) too high, which misses our bar of 25%. In amorphous InGaZnO₄, HSE06's diffusivity (a geometric mean of eight cells) was off from four measured ones by a factor of 12 (from the logarithms' root mean square), within the bar of 30, being about 12 times too low at 100 °C and 19 times too high at 400. Its activation energy was 54% (0.44 eV) over the slope through those four, which misses the bar of 25%, and the other methods' were 46 to 68% over. The search was widened after the first comparison, in which HSE06 had a factor of 14 and 61%. The four are from one study, by way of a later paper's figure, of films rich in H whose ratio we took to be 1:1:1, and don't lie on one line: deuterium's slope up to 200 °C is 0.89 eV, and H's from 300 °C is 1.29. In crystalline ZnO, where we set no bar as measured slopes disagree, HSE06's diffusivity at 300 °C was about 85 times two measured ones, which traps may lower. Models of films' anneals and transistors' drift that were built on like calculations have missed their tests against measurements.", "cell": {"name": "cell 2", "atoms": "In60 O90", "side_Å": 12.61, "film's_density_g/cm³": 7.01, "defects_per_cm³": "5e+20"}, "search": "408 relaxations and 366 tried hops (6 of them in the last stage) gave 293 minima and 273 saddles that were kept. Of those, 7 sites and 17 tops were converged at 540 eV and kept, which in r²SCAN at 300 °C have 99% of the defect's time and 72% of the resistance. The main ones are given.", "lowest_sites": [{"site": "O 82 (In3)", "hydrogen": [{"nearest_O_Å": 1.004, "next_O_Å": 1.62, "between_those_O_Å": 2.6, "nearest_O's_metals": "In at 2.15 Å (5 O), In at 2.22 Å (6 O), In at 2.28 Å (6 O)", "Bader_charge_e": 0.62}], "film's_change": {"furthest_move": "O by 0.38 Å", "bonds_broken": "1 In–O", "bonds_made": "1 In–O"}, "over_the_lowest_eV": {"r²SCAN": 0.0, "HSE06": 0.0, "DD-PBE0": 0.0, "HISS": 0.0, "HSE06, relaxed": 0.0}, "share_of_the_defect's_time_in_r²SCAN": {"100 °C": "61%", "400 °C": "48%"}}, {"site": "O 82 (In3)", "hydrogen": [{"nearest_O_Å": 0.997, "next_O_Å": 1.68, "between_those_O_Å": 2.65, "nearest_O's_metals": "In at 2.17 Å (5 O), In at 2.24 Å (6 O), In at 2.27 Å (6 O)", "Bader_charge_e": 0.62}], "film's_change": {"furthest_move": "O by 0.75 Å", "move_over_0.5_Å": "1 O", "bonds_made": "1 In–O"}, "over_the_lowest_eV": {"r²SCAN": 0.03, "HSE06": 0.06, "DD-PBE0": 0.06, "HISS": 0.07, "HSE06, relaxed": 0.07}, "share_of_the_defect's_time_in_r²SCAN": {"100 °C": "34%", "400 °C": "41%"}}], "lowest_way_across_in_r²SCAN": {"steps": 22, "sites": "O 89 (In4), O 128 (In3), O 92 (In3), O 83 (In3), O 90 (In4), O 98 (In3), O 118 (In4), O 112 (In3), O 71 (In4), O 89 (In4)"}, "limiting_steps": [{"step": "the proton turns on its O", "top": "a saddle", "sites": ["In3"], "H_moves_Å": 1.47, "film's_change": {"furthest_move": "O by 0.44 Å", "bonds_broken": "1 In–O"}, "hydrogen": [{"nearest_O_Å": 0.974, "next_O_Å": 2.04, "between_those_O_Å": 2.69, "nearest_O's_metals": "In at 2.13 Å (5 O), In at 2.14 Å (5 O), In at 2.28 Å (5 O)", "Bader_charge_e": 0.58}], "atoms_within_3.5_Å_of_the_moving_H_xyz": "H 0.00 0.00 0.00; O 0.50 0.74 -0.39; O -0.24 -0.23 2.02; In -0.69 2.12 0.74; In 2.29 -0.41 -0.54; O 0.94 -1.67 -1.61; O -1.68 -0.01 -2.03; In -0.14 1.45 -2.45; In -1.21 -1.99 -1.67; O -2.59 1.01 0.78; In -2.33 -1.01 1.72; O 2.50 -1.45 1.29; O -2.74 -1.77 -0.21; O -0.88 2.99 -1.19; In 0.87 -1.96 2.59", "imaginary_wavenumber_cm⁻¹": 156, "over_the_lowest_site_eV": {"r²SCAN": 1.38, "HSE06": 1.39, "DD-PBE0": 1.38, "HISS": 1.42, "HSE06, relaxed": 1.39}, "prefactor_from_r²SCAN's_lowest_site_THz": {"100 °C": 2.6, "200 °C": 2.8, "300 °C": 3.0, "400 °C": 3.1}, "share_of_the_network's_resistance_in_r²SCAN": {"100 °C": "31%", "400 °C": "12%"}}, {"step": "the proton moves to another O", "top": "a saddle", "sites": ["In4", "In4"], "H_moves_Å": 0.75, "film's_change": {"furthest_move": "In by 0.24 Å"}, "hydrogen": [{"nearest_O_Å": 1.116, "next_O_Å": 1.33, "between_those_O_Å": 2.44, "nearest_O's_metals": "In at 2.11 Å (5 O), In at 2.14 Å (5 O), In at 2.32 Å (6 O)", "Bader_charge_e": 0.61}], "atoms_within_3.5_Å_of_the_moving_H_xyz": "H 0.00 0.00 0.00; O -1.02 0.45 0.01; O 1.21 -0.54 -0.09; In -0.02 -2.30 -0.05; In -0.25 1.97 -1.23; In -1.39 1.35 1.92; O 0.62 0.92 2.63; In 2.31 0.07 1.70; O -1.54 -1.98 -1.50; O 1.03 0.85 -2.71; O -1.37 -2.31 1.48; O -0.45 2.96 0.98; In -2.84 0.10 -1.38; In 2.12 -0.88 -2.17; O -1.72 1.44 -2.59; O 1.06 -2.66 -1.91", "imaginary_wavenumber_cm⁻¹": 207, "over_the_lowest_site_eV": {"r²SCAN": 1.45, "HSE06": 1.4, "DD-PBE0": 1.41, "HISS": 1.41, "HSE06, relaxed": 1.43}, "prefactor_from_r²SCAN's_lowest_site_THz": {"100 °C": 46.0, "200 °C": 29.0, "300 °C": 21.0, "400 °C": 17.0}, "share_of_the_network's_resistance_in_r²SCAN": {"100 °C": "16%", "400 °C": "11%"}, "sets_the_barrier_in": ["r²SCAN"]}, {"step": "the proton moves to another O", "top": "a saddle", "sites": ["In4", "In3"], "H_moves_Å": 1.71, "film's_change": {"furthest_move": "O by 0.30 Å", "bonds_made": "1 In–O"}, "hydrogen": [{"nearest_O_Å": 1.15, "next_O_Å": 1.3, "between_those_O_Å": 2.38, "nearest_O's_metals": "In at 2.13 Å (5 O), In at 2.19 Å (5 O), In at 2.38 Å (6 O)", "Bader_charge_e": 0.59}], "atoms_within_3.5_Å_of_the_moving_H_xyz": "H 0.00 0.00 0.00; O -0.46 -0.34 -1.00; O 0.99 0.47 0.70; In 1.60 0.33 -1.28; In -2.18 0.90 0.09; O -1.51 0.28 2.00; In 1.23 -1.29 1.95; In -1.04 -2.37 -0.68; O -0.49 -2.51 1.38; O -1.00 2.64 -0.96; O -2.74 -1.28 0.17; O 2.25 -2.43 0.28; In 2.07 1.57 2.29", "imaginary_wavenumber_cm⁻¹": 663, "over_the_lowest_site_eV": {"r²SCAN": 1.48, "HSE06": 1.46, "DD-PBE0": 1.47, "HISS": 1.49, "HSE06, relaxed": 1.48}, "prefactor_from_r²SCAN's_lowest_site_THz": {"100 °C": 53.0, "200 °C": 32.0, "300 °C": 23.0, "400 °C": 18.0}, "share_of_the_network's_resistance_in_r²SCAN": {"100 °C": "10%", "400 °C": "11%"}}, {"step": "the proton turns on its O", "top": "a saddle", "sites": ["In4"], "H_moves_Å": 1.33, "film's_change": {"furthest_move": "O by 0.22 Å"}, "hydrogen": [{"nearest_O_Å": 0.964, "next_O_Å": 2.02, "between_those_O_Å": 2.66, "nearest_O's_metals": "In at 2.09 Å (5 O), In at 2.15 Å (5 O), In at 2.34 Å (6 O)", "Bader_charge_e": 0.59}], "atoms_within_3.5_Å_of_the_moving_H_xyz": "H 0.00 0.00 0.00; O -0.71 -0.64 0.15; O 0.29 0.88 -1.79; O 1.81 0.38 1.30; In 1.64 1.66 -0.34; In 0.16 -2.51 0.49; In -1.11 -0.92 -2.13; In -2.39 0.34 1.06; O 0.33 2.61 1.10; O -2.75 0.20 -1.27; O 0.30 -2.49 -1.71; O -1.29 0.49 2.87; O 2.25 -2.21 0.50; In 0.81 1.35 2.83; O -1.26 -2.52 2.02", "imaginary_wavenumber_cm⁻¹": 349, "over_the_lowest_site_eV": {"r²SCAN": 1.39, "HSE06": 1.43, "DD-PBE0": 1.43, "HISS": 1.51, "HSE06, relaxed": 1.45}, "prefactor_from_r²SCAN's_lowest_site_THz": {"100 °C": 19.0, "200 °C": 18.0, "300 °C": 18.0, "400 °C": 19.0}, "share_of_the_network's_resistance_in_r²SCAN": {"100 °C": "7%", "400 °C": "3%"}, "sets_the_barrier_in": ["HSE06", "DD-PBE0"]}, {"step": "the proton moves to another O, with its O–H bond whole at the top", "top": "a saddle", "sites": ["In3", "In3"], "H_moves_Å": 2.61, "film's_change": {"furthest_move": "In by 1.61 Å", "move_over_0.5_Å": "3 In and 4 O", "bonds_broken": "5 In–O", "bonds_made": "5 In–O"}, "hydrogen": [{"nearest_O_Å": 0.971, "next_O_Å": 2.18, "between_those_O_Å": 2.55, "nearest_O's_metals": "In at 2.08 Å (6 O), In at 2.12 Å (5 O)", "Bader_charge_e": 0.58}], "atoms_within_3.5_Å_of_the_moving_H_xyz": "H 0.00 0.00 0.00; O -0.26 0.93 -0.11; O -1.40 -0.65 1.54; O 1.76 -0.73 -1.16; In 0.85 1.61 1.55; In 0.57 1.39 -1.96; In -2.18 -1.24 -0.41; O -0.56 -2.65 -0.21; In 1.70 -2.62 -0.10; O 2.76 1.41 0.77; In -0.80 -2.52 2.04; O 1.10 0.36 3.15; O -0.96 0.71 -3.15; O 1.33 -2.31 2.11", "imaginary_wavenumber_cm⁻¹": 177, "over_the_lowest_site_eV": {"r²SCAN": 1.51, "HSE06": 1.43, "DD-PBE0": 1.44, "HISS": 1.38, "HSE06, relaxed": 1.43}, "prefactor_from_r²SCAN's_lowest_site_THz": {"100 °C": 6.2, "200 °C": 7.5, "300 °C": 8.5, "400 °C": 9.4}, "share_of_the_network's_resistance_in_r²SCAN": {"100 °C": "1%", "400 °C": "7%"}, "sets_the_barrier_in": ["HSE06, relaxed"]}, {"step": "the proton moves to another O", "top": "a saddle", "sites": ["In3", "In4"], "H_moves_Å": 3.22, "film's_change": {"furthest_move": "O by 0.63 Å", "move_over_0.5_Å": "1 O", "bonds_broken": "2 In–O"}, "hydrogen": [{"nearest_O_Å": 1.12, "next_O_Å": 1.33, "between_those_O_Å": 2.37, "nearest_O's_metals": "In at 2.36 Å (5 O), In at 2.39 Å (6 O), In at 2.39 Å (6 O), In at 2.39 Å (6 O)", "Bader_charge_e": 0.58}], "atoms_within_3.5_Å_of_the_moving_H_xyz": "H 0.00 0.00 0.00; O 1.03 0.41 0.14; O -0.80 -1.00 -0.38; In 0.56 -0.41 -2.02; In 0.66 -1.75 1.10; In -0.25 2.41 0.02; O -0.43 1.49 -2.03; O -2.28 1.75 0.17; In -2.80 -1.45 -1.09; O -1.70 -0.44 2.84; O 1.68 -2.86 -0.45; In 2.94 1.54 -0.75", "imaginary_wavenumber_cm⁻¹": 532, "over_the_lowest_site_eV": {"r²SCAN": 1.54, "HSE06": 1.47, "DD-PBE0": 1.49, "HISS": 1.47, "HSE06, relaxed": 1.49}, "prefactor_from_r²SCAN's_lowest_site_THz": {"100 °C": 16.0, "200 °C": 9.3, "300 °C": 6.6, "400 °C": 5.2}, "share_of_the_network's_resistance_in_r²SCAN": {"100 °C": "5%", "400 °C": "5%"}, "sets_the_barrier_in": ["HISS"]}], "long-range_barrier_eV": {"r²SCAN": 1.45, "HSE06": 1.43, "DD-PBE0": 1.43, "HISS": 1.48, "HSE06, relaxed": 1.43}, "its_range_across_methods": {"eV": 0.05, "percent_of_their_mean": 3}, "that_barrier_plus_the_lowest_site's_formation_energy_eV": {"r²SCAN": -0.49, "HSE06": -0.4, "DD-PBE0": -0.14, "HISS": -0.02, "HSE06, relaxed": -0.38}, "level_(+1/−1)_between_the_lowest_forms,_with_H⁻_alone_at_−1,_from_the_conduction_edge_eV": {"r²SCAN": 1.6, "HSE06": 1.51, "DD-PBE0": 1.24, "HISS": 1.13, "HSE06, relaxed": 1.46}, "that_level_with_the_lower_of_H⁻_and_a_hydroxyl_beside_two_trapped_electrons_eV": {"r²SCAN": 1.49, "HSE06": 1.38, "DD-PBE0": 1.12, "HISS": 1.05, "HSE06, relaxed": 1.34}, "methods_agree_on_that_one's_sign": true, "note_on_it": "In r²SCAN it rests on a shallow trap, whose electrons the band may take in a larger cell.", "diffusivity": {"100 °C": {"log10_of_D_in_cm²/s": {"r²SCAN": -20.8, "HSE06": -20.5, "DD-PBE0": -20.6, "HISS": -20.6, "HSE06, relaxed": -20.6}, "range_in_decades": 0.3, "log10_of_D_at_the_edge": "the same", "proton's_over_deuteron's_in_r²SCAN": 1.5}, "200 °C": {"log10_of_D_in_cm²/s": {"r²SCAN": -16.8, "HSE06": -16.5, "DD-PBE0": -16.6, "HISS": -16.5, "HSE06, relaxed": -16.5}, "range_in_decades": 0.3, "log10_of_D_at_the_edge": "the same", "proton's_over_deuteron's_in_r²SCAN": 1.4}, "300 °C": {"log10_of_D_in_cm²/s": {"r²SCAN": -14.1, "HSE06": -13.9, "DD-PBE0": -13.9, "HISS": -13.9, "HSE06, relaxed": -13.9}, "range_in_decades": 0.3, "log10_of_D_at_the_edge": "the same", "proton's_over_deuteron's_in_r²SCAN": 1.4}, "400 °C": {"log10_of_D_in_cm²/s": {"r²SCAN": -12.3, "HSE06": -12.0, "DD-PBE0": -12.1, "HISS": -12.1, "HSE06, relaxed": -12.1}, "range_in_decades": 0.3, "log10_of_D_at_the_edge": "the same", "proton's_over_deuteron's_in_r²SCAN": 1.3}}, "Arrhenius_fit_of_D": {"activation_energy_eV": {"r²SCAN": 1.41, "HSE06": 1.41, "DD-PBE0": 1.41, "HISS": 1.41, "HSE06, relaxed": 1.41}, "log10_of_D0_in_cm²/s": {"r²SCAN": -1.7, "HSE06": -1.5, "DD-PBE0": -1.5, "HISS": -1.5, "HSE06, relaxed": -1.5}}, "notes": ["The defect was undone at 58 minima of charge +1, and the film gained under 0.05 eV at each.", "At 1 of the converged sites and tops the run in relaxed HSE06 failed or moved away, so the HSE06 single point stands in, plus the others' mean change on relaxing."], "run_times": ["rough r²SCAN relaxations of a search, in our DFT code, 64 runs (150 atoms): 28 to 265 s each on 4 vCPUs (AMD EPYC, Intel Xeon).", "rough r²SCAN searches for saddles, from guesses or nudged elastic bands, with their descents, in our DFT code, 363 runs (151 atoms): 77 to 2,624 s each on 4 vCPUs (AMD EPYC, Intel Xeon).", "r²SCAN relaxation and single point, in our DFT code, 9 runs (151 atoms): 135 to 561 s each on 8 vCPUs (AMD EPYC, Intel Xeon).", "single points in HSE06, DD-PBE0, HISS, with the search for lower states, in our DFT code, 24 runs (151 atoms): 34 to 54 s each on one H100.", "HSE06 relaxation and single point, in our DFT code, 9 runs (151 atoms): 19 to 27 s each on one H100.", "the whole cell's rough r²SCAN force constants, by finite differences, in our DFT code, 17 runs (151 atoms): 102 to 141 s each on one H100.", "r²SCAN saddle search and single point, in our DFT code, 15 runs (151 atoms): 152 to 562 s each on 8 vCPUs (AMD EPYC, Intel Xeon).", "HSE06 saddle search and single point, in our DFT code, 15 runs (151 atoms): 25 to 41 s each on one H100.", "the whole cell's rough r²SCAN force constants, by finite differences, in our DFT code, 5 runs (151 atoms): 1,867 to 2,691 s each on 16 vCPUs (AMD EPYC, Intel Xeon).", "the molecule H₂ in each method, in our DFT code (2 atoms): 105 s on 8 vCPUs (AMD EPYC)."]}